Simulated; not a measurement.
{"formula": "Al1.5Co0.5O3", "space_group": "R-3c", "property": "random alloy", "of": {"alloy": "(Al1-xCox)2O3", "x": 0.25}, "method": {"name": "r²SCAN on a special quasirandom cell of 120 atoms, at 0 K and without the entropy of mixing; the gap is HSE06's without spin–orbit coupling, self-consistent on one k-point, plus what a dense mesh adds in the end members, and with degenerate band edges averaged", "program": "The DFT code, and icet 4.0 for the arrangement", "known_error": "In our tests on eight compounds of Cr, Fe, Co or Ni without moments, HSE06's gap was always wider than the measured one, by 0.5 to 2.3 eV, about as much as it lay above plain r²SCAN's."}, "notes": ["The distances are means over each shared site's 6 nearest atoms.", "The formation energy is relative to fcc Al, ferromagnetic fcc Co (lower in r²SCAN than its usual form) and O₂ molecules.", "Coordinates of k are in the reciprocal axes of the conventional cell."], "structure": {"cell": {"a": 4.76, "c": 12.991}, "sites": [[{"Al": 0.75, "Co": 0.25}, "12c", 0, 0, 0.1498], ["O", "18e", 0.3057, 0, 0.25]], "relaxed_in": "r²SCAN", "starting_structure": "one between the relaxed Al2O3 and Co2O3, both begun in the structure of Al2O3, which is a measured one from the Crystallography Open Database"}, "values": {"band_gap_eV": 4.27, "band_gap_with_spin_orbit_eV": 4.27, "gap_type": null, "bowing_at_this_x_eV": null, "end_members_gaps_in_this_structure_eV": {"Al2O3": 8.1, "Co2O3": 3.75}, "mixing_energy_meV_per_atom": 17.6, "interaction_parameter_eV_per_shared_site": 0.235, "formation_energy_eV_per_atom": -2.795, "density_g_per_cm3": 4.61, "volume_Å3_per_atom": 8.5, "volume_above_vegards_law_percent": 0.3, "mean_nearest_neighbour_distances_Å": {"Al–O": 1.91, "Co–O": 1.92}}, "ground_state": {"method": "r²SCAN", "program": "dft", "energy_above_hull_meV_per_atom": 18}, "notes_on_the_results": {"notes": ["The valence top has only 10% of its weight at zone-boundary point k = (0, 0.5, 1) and the conduction bottom has only 14% of its weight at Γ, unlike an end member's, so the gap counts as neither direct nor indirect. It may be narrower in a larger cell.", "The bowing has no value, since a band edge is unlike the end members'. Taken as they stand, the gaps would give 16.16 eV.", "That figure is of the gap from zone-boundary point k = (0, 0.5, 1) to Γ, which is 8.41 eV in Al2O3 and 3.96 in Co2O3.", "The structure is the supercell's average, in Al2O3's symmetry, and the atoms lie up to 0.07 Å from its sites. A learned potential took the relaxation's first steps, and DFT finished it."]}, "run_times": {"this_property": ["r²SCAN single point, 3 runs (10 atoms): from 3 s (100 k-points, spin-polarised) to 6 s (448 k-points) on 4 vCPUs, summing to 14 s.", "r²SCAN relaxation (10 atoms, 100 k-points, 5 steps): 5 s on 4 vCPUs (Intel Xeon 6975P-C).", "r²SCAN single point with band energies, 2 runs (10 atoms, 100 k-points): 2 s (bands at 3 k-points) and 6 s (bands at 101 k-points) on 4 vCPUs (Intel Xeon 6975P-C).", "The learned potential PET-OMat, first guess at the structure, which DFT may not use (10 atoms): 12 s on 4 vCPUs (AMD EPYC).", "r²SCAN single point, 8 runs (10 atoms): from 5 s (4×4×4 k-mesh, light settings) to 17 s (6×6×6 k-mesh, spin-polarised, light settings) on 4 vCPUs (AMD EPYC), summing to 82 s.", "r²SCAN single point (20 atoms, 108 k-points, spin-polarised, light settings): 9 s on 16 vCPUs (AMD EPYC).", "r²SCAN relaxation (10 atoms, 5×5×5 k-mesh, 6 steps): 10 s on 4 vCPUs (AMD EPYC).", "r²SCAN relaxation (120 atoms, 2×2×2 k-mesh, 4 steps): 41 s on 16 vCPUs (AMD EPYC).", "r²SCAN single point with band energies, 4 runs (10 atoms): from 4 s (12 k-points, bands at 3 k-points) to 10 s (5×5×5 k-mesh, bands at 101 k-points) on 4 vCPUs (AMD EPYC), summing to 25 s.", "r²SCAN single point with band energies (120 atoms, 1 k-point, bands at 4 k-points): 15 s on 16 vCPUs (AMD EPYC).", "The learned potential PET-MAD, relaxations of the shaken end members, with the choice of their supercell (120 atoms): 60 s on 4 vCPUs (AMD EPYC).", "HSE06 single point with band energies, 4 runs (10 atoms, bands at 3 k-points): from 8 s (4×4×4 k-mesh) to 26 s (6×6×6 k-mesh) on 16 vCPUs (AMD EPYC), summing to 58 s.", "icet and the learned potential PET-MAD, search for a special quasirandom structure, and its relaxation to start DFT from (120 atoms): 80 s on 4 vCPUs (AMD EPYC).", "r²SCAN+SOC single point with band energies, 2 runs (10 atoms, 12 k-points, bands at 3 k-points): 6 to 9 s each on 4 vCPUs (AMD EPYC).", "HSE06 single point with unfolded bands (120 atoms, 1 k-point, bands at 2 k-points): 9.4 min on 16 vCPUs (AMD EPYC).", "Together these used 3.4 vCPU-hours.", "Its runs, timed or not, include those on its pure end members."]}}